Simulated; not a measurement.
{"formula": "MnFeCoGa", "space_group": "F-43m", "property": "relaxed structure and formation energy", "method": {"name": "r²SCAN", "program": "dft", "known_error": "On magnetic metals in our tests, it missed measured formation enthalpies by 0.08 eV per atom and volumes by 2% on average. Its competing phases and elements may have used any of our builds. Put on one zero, their energies agreed within 0.13 meV per atom in nine of ten, but about one magnetic run in fifty ended in another state."}, "notes": ["A learned potential took the relaxation's first steps, and DFT finished it. No distortion of lower symmetry was looked for, except any that an order of spins or orbitals brings, so the crystal may be unstable against one.", "The hull is built from a list of measured and predicted phases of these elements, in the same method. Most of those were relaxed by a learned potential and then loosely by DFT, which in a few left the potential's cell as it was.", "In our tests the cohesive energies of 22 transition metals missed by 0.4 eV per atom on average, and a compound carries its elements' errors in proportion.", "The states at the Fermi level are averaged over about 0.1 eV.", "Our list of phases has no other structure of this formula, so none was compared.", "The relaxed crystal is itself among the listed phases, one from the Materials Project.", "r²SCAN puts the magnetic metals Cr, Fe and Co too low in energy beside many of their compounds, so one that has been made can seem unstable, most of all where that element is among its competing phases. In our tests, the formation energies of CoSb, Co₂P, Zr₂Co, HfCo₂, FeGe, FeSi and Cr₃Si lay about 0.1 to 0.2 eV per atom above measured ones, but those of Pt's alloys with Cr or Fe (CrPt₃, FePt, FePt₃ and Fe₃Pt) lay about as far below.", "r²SCAN can give a metal moments that are too large, or that the real one lacks, and can choose the wrong order."], "caution": "Some of these results are doubtful; see the notes after them.", "values": {"formation_energy_eV_per_atom": -0.073, "energy_above_hull_meV_per_atom": 161, "cohesive_energy_eV_per_atom": 3.94, "band_gap_eV": 0.0, "states_at_fermi_level_per_eV_per_atom": 0.44, "unenhanced_sommerfeld_coefficient_mJ_per_K2_per_mol_of_atoms": 1.03, "density_g_per_cm3": 8.19, "volume_Å3_per_atom": 12.13, "magnetic_order": "antiferromagnetic", "kind_of_order_is_decided_in_this_method": false, "net_moment_μB_per_formula_unit": 0.0, "dimensions_of_bonding": 3, "is_polar": false, "nearest_neighbours_Å": {"Fe–Ga": 2.51, "Mn–Co": 2.51, "Mn–Fe": 2.51}, "neighbours": {"Mn": "4 Fe at 2.51 Å, 4 Co at 2.51 Å and 6 Ga at 2.89 Å", "Fe": "4 Mn at 2.51 Å, 4 Ga at 2.51 Å and 6 Co at 2.89 Å", "Co": "4 Mn at 2.51 Å, 4 Ga at 2.51 Å and 6 Fe at 2.89 Å", "Ga": "4 Fe at 2.51 Å, 4 Co at 2.51 Å and 6 Mn at 2.89 Å"}, "lowest_mixture_of_other_formulas": [{"formula": "Mn2CoGa", "space_group": "Cmcm", "share_of_atoms": 0.4, "formation_energy_eV_per_atom": -0.277, "structure_is_from": "our own calculations"}, {"formula": "Fe2Co3Ga", "space_group": "P-3m1", "share_of_atoms": 0.3, "formation_energy_eV_per_atom": -0.25, "structure_is_from": "Alexandria"}, {"formula": "Fe3Ga", "space_group": "Pm-3m", "share_of_atoms": 0.2, "formation_energy_eV_per_atom": -0.126, "structure_is_from": "the Materials Project"}, {"formula": "MnGa", "space_group": "P4/mmm", "share_of_atoms": 0.1, "formation_energy_eV_per_atom": -0.236, "structure_is_from": "the Materials Project"}], "energy_above_that_mixture_meV_per_atom": 161}, "measured": ["Measured: saturation moment per atom 0.8 μB (5 K, SQUID magnetometry).", "Measured: saturation moment per atom 0.8025 μB (5 K, SQUID magnetometry)."], "structure": {"cell": {"a": 5.79}, "sites": [["Mn", "4a", 0, 0, 0], ["Fe", "4c", 0.25, 0.25, 0.25], ["Co", "4d", 0.75, 0.75, 0.75], ["Ga", "4b", 0.5, 0.5, 0.5]], "relaxed_in": "r²SCAN", "before_relaxation": {"source": "a calculated one from the Materials Project", "space_group": "F-43m", "cell": {"a": 5.716}, "sites": [["Mn", "4a", 0, 0, 0], ["Fe", "4c", 0.25, 0.25, 0.25], ["Co", "4d", 0.75, 0.75, 0.75], ["Ga", "4b", 0.5, 0.5, 0.5]]}}, "notes_on_the_results": {"notes": ["The formation energy is relative to antiferromagnetic δ-Mn (lower in r²SCAN than its usual form), ferromagnetic bcc Fe, ferromagnetic fcc Co (lower in r²SCAN than its usual form) and α-Ga.", "The magnetic order is undecided, since the lowest states are too close to rank with confidence.", "The pattern of the opposed spins is in doubt, since the order that was lowest in rougher runs seems to lack a change of structure by which the ground state gained.", "In its magnetic order, a distortion shifts atoms by up to 0.05 Å, which is averaged out in the structure that is given."]}, "run_times": {"relaxation_and_ground_state": ["The learned potential PET-OMat, first guess at the structure, which DFT may not use (4 atoms): 11 s on 4 vCPUs (AMD EPYC).", "r²SCAN single point (4 atoms, 6×6×6 k-mesh, spin-polarised): 12 s on 4 vCPUs (AMD EPYC 7R43).", "r²SCAN relaxation, 2 runs (4 atoms, spin-polarised): 1.9 min (1,024 k-points, 8 steps) and 3.5 min (16×16×16 k-mesh, 6 steps) on 4 vCPUs (Intel Xeon).", "r²SCAN single point, 13 runs (light settings): from 5 s (4 atoms, 9×9×9 k-mesh) to 23 s (8 atoms, 432 k-points, spin-polarised) on 4 vCPUs (AMD EPYC), summing to 3.0 min.", "r²SCAN single point, 3 runs (8 atoms, 2,048 k-points, spin-polarised): 17 to 22 s each on 16 vCPUs (AMD EPYC), summing to 58 s.", "r²SCAN single point, 3 runs (4 atoms, spin-polarised, light settings): from 11 s to 18 s (both of those: 9×9×9 k-mesh) on 4 vCPUs (AMD EPYC), summing to 44 s.", "r²SCAN relaxation, 5 runs (spin-polarised): from 11 s (8 atoms, 500 k-points, 5 steps) to 20 s (8 atoms, 500 k-points, 6 steps) on 16 vCPUs (AMD EPYC), summing to 80 s.", "r²SCAN single point with band energies (8 atoms, 2,048 k-points, bands at 213 k-points, spin-polarised): 28 s on 16 vCPUs (AMD EPYC).", "Together these used 82 vCPU-minutes."]}}